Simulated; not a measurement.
{"formula": "MnIr6In5", "space_group": "Cmmm", "property": "relaxed structure and formation energy", "method": {"name": "r²SCAN", "program": "our DFT code", "known_error": "On magnetic metals in our tests, it missed measured formation enthalpies by 0.08 eV per atom and volumes by 2% on average. Its competing phases and elements may have used any of our builds. Put on one zero, their energies agreed within 0.13 meV per atom in nine of ten, but about one magnetic run in fifty ended in another state."}, "notes": ["A learned potential took the relaxation's first steps, and DFT finished it. No distortion of lower symmetry was looked for, except any that an order of spins or orbitals brings, so the crystal may be unstable against one.", "The values with spin–orbit coupling rest on a further run, with no atom moved and the spins started along c. All the others leave it out. In our tests on six compounds, our DFT code and VASP differed by 0.01 eV per atom on average in the coupling's effect on the formation energy.", "The hull is built from a list of measured and predicted phases of these elements, in the same method. Most of those were relaxed by a learned potential and then loosely by DFT, which in a few left the potential's cell as it was.", "In our tests the cohesive energies of 22 transition metals missed by 0.4 eV per atom on average, and a compound carries its elements' errors in proportion.", "The states at the Fermi level are averaged over about 0.1 eV.", "A label such as Ir1 counts that element's sites, in the structure's order.", "The formation energy is relative to antiferromagnetic δ-Mn (lower in r²SCAN than its usual form), fcc Ir and tetragonal In.", "Our list of phases has no other structure of this formula, so none was compared.", "r²SCAN can give a metal moments that are too large, or that the real one lacks, and can choose the wrong order."], "structure": {"cell": {"a": 4.518, "b": 13.56, "c": 6.4}, "sites": [["Mn", "2a", 0, 0, 0], ["Ir", "4l", 0, 0.5, 0.2476], ["Ir", "8n", 0, 0.1654, 0.2466], ["In", "2d", 0, 0, 0.5], ["In", "4i", 0, 0.3363, 0], ["In", "4j", 0, 0.3328, 0.5]], "relaxed_in": "r²SCAN", "before_relaxation": {"source": "a guess, made by putting other elements into a known structure and scaling its cell", "space_group": "Cmmm", "cell": {"a": 4.539, "b": 13.624, "c": 6.453}, "sites": [["Mn", "2a", 0, 0, 0], ["Ir", "4l", 0, 0.5, 0.2483], ["Ir", "8n", 0, 0.1657, 0.2469], ["In", "2d", 0, 0, 0.5], ["In", "4i", 0, 0.3371, 0], ["In", "4j", 0, 0.333, 0.5]]}}, "values": {"formation_energy_eV_per_atom": -0.185, "energy_above_hull_meV_per_atom": 77, "cohesive_energy_eV_per_atom": 5.02, "band_gap_eV": 0.0, "states_at_fermi_level_per_eV_per_atom": 0.19, "unenhanced_sommerfeld_coefficient_mJ_per_K2_per_mol_of_atoms": 0.46, "density_g_per_cm3": 15.1, "volume_Å3_per_atom": 16.33, "magnetic_order": "ferromagnetic", "kind_of_order_is_decided_in_this_method": true, "net_moment_μB_per_formula_unit": 4.81, "formation_energy_with_spin_orbit_eV_per_atom": -0.163, "band_gap_with_spin_orbit_eV": 0.0, "states_at_fermi_level_with_spin_orbit_per_eV_per_atom": 0.18, "dimensions_of_bonding": 3, "is_polar": false, "nearest_neighbours_Å": {"Ir–In": 2.73, "Mn–Ir": 2.74}, "neighbours": {"Mn": "8 Ir (4 at 2.74 and 4 at 2.76 Å) and 6 In (4 at 3.17 and 2 at 3.20 Å)", "Ir1": "6 In (2 at 2.73 and 4 at 2.78 Å), 2 Mn at 2.76 Å and 6 Ir (1 at 3.17, 4 at 3.18 and 1 at 3.23 Å)", "Ir2": "1 Mn at 2.74 Å, 7 In at 2.76 to 2.80 Å and 6 Ir at 3.16 to 3.24 Å", "In1": "8 Ir (4 at 2.77 and 4 at 2.78 Å), 2 Mn at 3.20 Å and 4 In at 3.20 Å", "In2": "8 Ir (2 at 2.73, 4 at 2.76 and 2 at 2.80 Å), 2 Mn at 3.17 Å and 4 In (2 at 3.20 and 2 at 3.25 Å)", "In3": "8 Ir (6 at 2.78 and 2 at 2.79 Å) and 6 In (2 at 3.19 and 4 at 3.20 Å)"}, "lowest_mixture_of_other_formulas": [{"formula": "IrIn2", "space_group": "Fm-3m", "share_of_atoms": 0.625, "formation_energy_eV_per_atom": -0.282, "structure_is_from": "Alexandria"}, {"formula": "MnIr7", "space_group": "Fm-3m", "share_of_atoms": 0.278, "formation_energy_eV_per_atom": -0.144, "structure_is_from": "Alexandria"}, {"formula": "MnIr", "space_group": "P4/mmm", "share_of_atoms": 0.097, "formation_energy_eV_per_atom": -0.471, "structure_is_by_analogy": true}], "energy_above_that_mixture_meV_per_atom": 77}, "run_times": {"relaxation_and_ground_state": ["The learned potential PET-OMat, first guess at the structure, which DFT may not use (12 atoms): 13 s on 4 vCPUs (AMD EPYC).", "Our DFT code, r²SCAN single point, 3 runs (12 atoms, spin-polarised): from 20 s (48 k-points) to 31 s (192 k-points, light settings) on 4 vCPUs (Intel Xeon), summing to 77 s.", "Our DFT code, r²SCAN single point, 10 runs (spin-polarised): from 7 s (24 atoms, 80 k-points, light settings) to 98 s (24 atoms, 320 k-points) on 16 vCPUs, summing to 5.7 min.", "Our DFT code, r²SCAN relaxation, 3 runs (spin-polarised): from 18 s (12 atoms, 192 k-points, 5 steps) to 98 s (24 atoms, 320 k-points, 4 steps) on 16 vCPUs, summing to 2.5 min.", "Our DFT code, r²SCAN relaxation, 2 runs (spin-polarised, 4 steps): 19 min (24 atoms, 240 k-points) and 31 min (48 atoms, 48 k-points) on 32 vCPUs (Intel Xeon).", "Our DFT code, r²SCAN single point, 3 runs (spin-polarised): from 8.0 min (24 atoms, 240 k-points) to 40 min (48 atoms, 108 k-points) on 32 vCPUs (Intel Xeon), summing to 65 min.", "Our DFT code, r²SCAN single point with band energies (12 atoms, 640 k-points, bands at 214 k-points, spin-polarised): 63 s on 16 vCPUs (Intel Xeon).", "Our DFT code, r²SCAN single point with density of states (12 atoms, 135 k-points, 1,080-point k-mesh for the density of states, spin-polarised): 16 s on 16 vCPUs (Intel Xeon).", "Our DFT code, r²SCAN+SOC single point with density of states (12 atoms, 135 k-points, 1,080-point k-mesh for the density of states): 2.9 min on 16 vCPUs (Intel Xeon).", "Together these used 65 vCPU-hours."]}}